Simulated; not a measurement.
{"formula": "Cr4InGaN2", "space_group": "P-6m2", "property": "magnetic ground state among collinear orders", "method": {"name": "r²SCAN", "program": "dft", "known_error": "On metals of V to Ni other than oxides and halides in our tests, it told rightly whether a magnet has a net moment or is an antiferromagnet in 82 of 96, made strong magnets' net moments 14% too large on average, and gave moments to 13 of 22 that have no magnetic order. Its competing phases and elements may have used any of our builds. Put on one zero, their energies agreed within 0.13 meV per atom in nine of ten, but about one magnetic run in fifty ended in another state."}, "notes": ["The moments are spins alone, and a site's is that within a sphere whose radius is about 0.4 of its atom's shortest bond.", "A label such as Cr1 counts that element's sites, in the structure's order.", "Plain r²SCAN's moments in the antiferromagnetic metals that we tested were about right where the measured ones are large, but 1 to 2 μB too high where those are about 2 μB or less. Plain r²SCAN also gives moments, small or large, to many metals that have no magnetic order.", "r²SCAN's large moments on Cr made several metals' volumes over 5% too large in our tests."], "caution": "Some of these results are doubtful; see the notes after them.", "values": {"magnetic_order": "antiferromagnetic", "kind_of_order_is_decided_in_this_method": true, "net_moment_μB_per_formula_unit": 0.0, "site_moments_μB": {"Cr1": [2.1, -2.1], "Cr2": [2.51, -2.51], "In": [0.04, -0.04]}, "list_of_orders": [{"order": "the ground state's order (spins opposed in 1/3 of the Cr1–Cr2 pairs at 2.85 Å, all at 4.10 Å and none of the Cr1–Cr1 pairs at 4.13 Å)", "energy_meV_per_magnetic_atom": -142}, {"order": "spins opposed in 1/3 of the Cr1–Cr2 pairs at 2.85 Å, all at 4.10 Å and all of the Cr1–Cr1 pairs at 4.13 Å", "energy_meV_per_magnetic_atom": -86}, {"order": "spins opposed in 2/3 of the Cr1–Cr2 pairs at 2.85 Å, none at 4.10 Å and all of the Cr1–Cr1 pairs at 4.13 Å", "energy_meV_per_magnetic_atom": -79}, {"order": "parallel spins", "energy_meV_per_magnetic_atom": 0}]}, "structure": {"cell": {"a": 2.942, "c": 13.347}, "sites": [["Cr", "2g", 0, 0, 0.3453], ["Cr", "2h", "1/3", "2/3", 0.1736], ["In", "1a", 0, 0, 0], ["Ga", "1d", "1/3", "2/3", 0.5], ["N", "2i", "2/3", "1/3", 0.2629]], "relaxed_in": "r²SCAN", "starting_structure": "a calculated one from the Open Quantum Materials Database"}, "ground_state": {"method": "r²SCAN", "program": "dft", "energy_above_hull_meV_per_atom": 84}, "notes_on_the_results": {"notes": ["By their coarse meshes of k-points, the list's energies can be several meV off.", "Spins are opposed in 1/3 of the Cr1–Cr2 pairs at 2.85 Å and in 2/3 of the Cr1–Cr1 pairs at 2.94 Å. The pairs that N bridges at over 140° are Cr–N–Cr at 4.10 Å (178°), all opposed.", "This is the lowest state found from 31 collinear starts. The list's distances and energies, per Cr, are from rougher runs with fewer k-points, on one structure close to the final one. With the two compared states relaxed and with the full k-points, this state lies 154 meV per Cr below parallel spins. The list leaves out further states, from −15.7 up.", "In its magnetic order, a distortion strains the crystal by up to 2.4% and shifts atoms by up to 0.08 Å, which is averaged out in the structure that is given. Before that averaging, Cr1 has 3 N (2 at 2.00 and 1 at 2.09 Å); Cr2 has 3 N (1 at 2.04 and 2 at 2.09 Å)."]}}